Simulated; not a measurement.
{"formula": "Cr3Pt", "space_group": "Pm-3n", "property": "Bader charges", "method": {"name": "r²SCAN, with Bader's analysis of the density", "program": "our DFT code", "known_error": "In our tests on over 100 crystals, our DFT code's and VASP's mean charges of an element differed by 0.01 e in the median, and by about 0.3 e at most, in perchlorates, where our DFT code's match a calculation with all the electrons."}, "notes": ["A Bader charge is not an oxidation state: in a salt it's usually smaller, and in an alloy it also counts how the atoms share the space.", "Our own script averages the atoms' charges, and gives any maximum of the density on a bond between two like atoms of a non-metal or metalloid to those atoms.", "Electrons between the atoms, as in an electride, count as an atom's unless the density has a maximum there.", "The values leave out spin–orbit coupling.", "The remaining notes are on the crystal's structure and ground state.", "r²SCAN puts the magnetic metals Cr, Fe and Co too low in energy beside many of their compounds, so one that has been made can seem unstable, most of all where that element is among its competing phases.", "r²SCAN can give a metal moments that are too large, or that the real one lacks, and can choose the wrong order.", "r²SCAN's large moments on Cr made several metals' volumes over 5% too large in our tests."], "caution": "The crystal's structure or ground state is in some doubt; see the notes after the results.", "values": {"mean_charges_e": {"Cr": 0.62, "Pt": -1.87}, "mean_basin_volumes_Å3": {"Cr": 11.4, "Pt": 21.7}}, "structure": {"cell": {"a": 4.814}, "sites": [["Cr", "6c", 0.25, 0, 0.5], ["Pt", "2a", 0, 0, 0]], "relaxed_in": "r²SCAN", "starting_structure": "a measured one from the Crystallography Open Database"}, "ground_state": {"method": "r²SCAN", "program": "our DFT code", "energy_above_hull_meV_per_atom": 93, "magnetic_order": "antiferromagnetic"}, "notes_on_the_results": {"notes": ["The remaining notes are on the crystal's structure and ground state.", "Its volume ends 7% larger than in the measured structure from which it began, which is beyond the usual error.", "In its magnetic order, a distortion strains the crystal by up to 0.5% and shifts atoms by up to 0.02 Å, which is averaged out in the structure that is given."]}, "run_times": {"this_property": ["Our DFT code, r²SCAN single point with Bader charges (8 atoms, 864 k-points, spin-polarised): 53 s on 16 vCPUs (AMD EPYC)."]}}